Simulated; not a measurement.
{"material": "amorphous SiO₂/largely crystalline HfO₂ with an oxide layer of 75% Ba and 25% Po", "family": "dipole layers between amorphous silica and largely crystalline hafnia", "design": {"dopant": "Ba", "codopant": "Po", "share": 25}, "added_cations_1e14_per_cm2": {"Ba": 5.44, "Po": 1.81}, "method": "Learned potentials made this structure. NEP89 quenched the two films, and PET-MAD relaxed them, and then, with every mass set to 25 u, melted the middle of the stack at 5000 K, held it at 3200 K for 4.5 ps, cooled it to 1400 K in 9 ps and then to 100 K, and relaxed it. r²SCAN at 500 eV (PAW, Γ point, dipole correction) then relaxed it for up to 12 steps, towards 0.12 eV/Å. Atoms tagged 0 stayed where the potentials put them, and those tagged 2 moved as one body. The undoped stacks' and crystalline oxides' values were calculated beforehand in the DFT code, with the same PAW files. A threshold shift is the vacuum step of a blank, which is the same stack with a layer of HfO₂, less this stack's.", "check_against_measurements": "This method missed its check: for six elements, differences between mean shifts were 0.32 V off, where 0.25 was allowed and predicting no change gives 0.44. That supports a large change's direction, and not its size. The other quantities are unchecked. No measured shift was compared for Ba. No measured shift was compared for Po.", "limits": "There is no silicon channel, gate metal or fixed charge, and the layer was put at the interface by hand. The potentials have no explicit long-range electrostatics. PET-MAD's energies favour large dipoles more than r²SCAN's do, so it probably exaggerates differences between layers. The slab's free faces can set its gap. The melt's height is fixed by an assumed volume for each oxide, which the added thickness mostly repeats.", "note": "This is one small glass. Its step scatters from glass to glass by 0.6 to 1.2 V, depending on the layer, so only the mean of many is a prediction. A state's shares are as the DFT code divides it among the atoms, and another division would give other shares.", "zero_of_the_shifts": "The blank only adds HfO₂ to HfO₂, which should shift nothing, yet its vacuum step lies 0.26 ± 0.05 V from that of the stack with no layer, for an unknown cause. So the zero of these shifts is unsure by about that much, and those from the blank were mostly more negative than the measured ones.", "threshold_shift_of_all_cells_V": {"mean": -1.208, "standard_error": 0.083, "cells": 128, "mean_from_the_stack_with_no_layer": -0.944}, "r2SCAN": {"vacuum_step_hafnia_less_silica_eV": 1.835, "slab_gap_eV": 2.313, "highest_filled_state_shares": {"O": 0.95, "Si": 0.0, "Hf": 0.05, "Ba": 0.0, "Po": 0.0}, "lowest_empty_state_shares": {"O": 0.7, "Si": 0.26, "Hf": 0.0, "Ba": 0.02, "Po": 0.01}, "threshold_shift_V": -2.842, "largest_force_left_eV_per_angstrom": 0.058, "dopants": {"Ba": {"effective_coordination_number": 5.44, "oxygen_bond_angstrom": 2.7, "share_of_its_oxygens_on_Si": 0.41, "share_of_its_oxygens_on_Hf": 0.55}, "Po": {"effective_coordination_number": 3.21, "oxygen_bond_angstrom": 2.013, "share_of_its_oxygens_on_Si": 0.14, "share_of_its_oxygens_on_Hf": 0.57}}, "Si_O_Si_bridges": 44, "oxygens_on_one_Si": 8, "O_O_bonds": 0}, "structure_from_the_learned_potentials": {"cell_angstrom": [10.5, 10.5, 30.0], "elements": "O Si O Si O O O O O O Si O Si O O O O Si O Si O O O Si O O Si O O O O Si Si Si O O Si O Si O O O O O O O Si Si Si O Si O Si Si O Si O O O O Si O Si Si O O O O O O Si O O Hf O O Hf Hf Hf Hf O Hf O O Hf O Hf Hf Hf Hf O Hf O O O Hf O O Hf Hf O O O O O O O O O O O Hf Hf O O O O O Hf O Hf Hf O Hf Hf O O O Hf O O O O O O O Hf O O O O O O O Ba Po O Ba O Po Ba O Ba O O O O Ba O O O Ba", "tags": "011100111010010010100100011001100000111000110001110100000111101111111011211212222112122221111221122112222122121211212221211211122221121111121211111111111111111111", "positions_angstrom": [[3.092, 1.121, 7.726], [9.561, 8.29, 11.494], [5.598, 7.806, 11.721], [5.881, 9.181, 10.984], [2.183, 6.984, 5.935], [3.866, 6.94, 7.976], [1.815, 2.361, 9.578], [10.435, 7.344, 10.524], [1.129, 3.003, 11.989], [9.058, 6.115, 8.644], [2.117, 1.876, 12.804], [5.565, 9.463, 7.568], [1.804, 0.98, 8.692], [0.444, 4.757, 9.961], [3.583, 2.873, 5.912], [0.832, 9.074, 6.574], [7.628, 1.253, 10.272], [8.568, 6.41, 7.134], [2.022, 10.136, 9.586], [7.041, 9.083, 8.129], [3.903, 4.361, 8.209], [6.5, 5.349, 12.382], [1.005, 6.893, 8.247], [4.42, 4.039, 6.695], [9.868, 6.897, 6.244], [1.414, 1.301, 14.165], [0.695, 3.209, 10.422], [9.535, 0.22, 5.565], [8.294, 2.97, 8.195], [9.128, 9.688, 10.828], [4.439, 9.938, 10.683], [8.001, 0.454, 6.098], [0.483, 0.132, 6.3], [3.167, 1.306, 6.121], [6.786, 10.088, 5.36], [8.024, 4.979, 6.511], [2.602, 6.606, 11.645], [5.252, 5.727, 10.061], [7.353, 3.95, 12.227], [7.524, 7.674, 7.376], [7.779, 2.079, 5.92], [0.487, 0.898, 7.747], [6.794, 8.875, 9.691], [8.86, 4.183, 12.725], [7.997, 10.326, 7.627], [5.934, 3.531, 6.902], [3.774, 6.914, 6.331], [8.297, 2.649, 9.769], [2.816, 9.77, 10.953], [2.304, 0.394, 12.001], [7.532, 3.424, 6.843], [3.955, 6.052, 12.357], [3.947, 5.738, 9.082], [5.308, 9.598, 5.971], [4.627, 8.132, 5.62], [0.841, 7.464, 6.723], [4.285, 0.281, 5.553], [1.405, 6.077, 12.544], [3.54, 2.499, 12.964], [6.708, 10.167, 11.956], [8.203, 0.354, 11.57], [4.343, 5.45, 5.867], [0.014, 6.229, 9.352], [5.407, 6.216, 11.64], [7.472, 3.799, 10.553], [2.571, 8.272, 11.553], [9.823, 2.438, 10.206], [2.717, 6.0, 10.126], [8.831, 0.952, 12.866], [1.712, 0.873, 5.489], [8.855, 7.756, 13.715], [10.192, 8.583, 12.987], [3.768, 3.147, 22.633], [3.911, 8.406, 17.044], [5.69, 7.941, 17.819], [8.969, 8.393, 24.588], [10.46, 4.99, 13.444], [10.265, 3.142, 24.216], [2.354, 8.395, 23.115], [5.017, 3.143, 24.217], [6.489, 10.143, 22.825], [6.704, 1.422, 18.777], [10.056, 10.207, 15.543], [9.018, 6.642, 22.63], [9.844, 0.965, 18.485], [8.968, 1.395, 24.587], [10.265, 6.642, 24.215], [10.267, 10.142, 24.217], [7.602, 1.393, 23.112], [1.609, 8.486, 19.061], [2.584, 8.479, 20.959], [3.754, 3.273, 20.433], [4.999, 4.998, 20.226], [9.017, 10.142, 22.63], [3.72, 8.396, 24.591], [6.855, 8.672, 19.336], [3.677, 6.953, 15.635], [3.719, 4.899, 24.592], [2.353, 4.896, 23.116], [4.0, 6.616, 20.596], [4.088, 9.822, 15.747], [0.91, 4.893, 24.638], [3.719, 1.396, 24.59], [8.969, 4.894, 24.588], [1.24, 6.645, 22.827], [2.954, 6.729, 18.881], [9.019, 3.143, 22.629], [6.162, 8.392, 24.636], [3.307, 9.703, 18.688], [6.491, 3.142, 22.827], [10.423, 1.806, 20.098], [5.017, 10.142, 24.217], [1.426, 5.14, 19.098], [8.044, 10.228, 18.432], [6.161, 1.392, 24.638], [7.86, 4.879, 20.976], [1.24, 3.143, 22.828], [1.24, 10.145, 22.828], [7.604, 4.893, 23.112], [7.564, 1.677, 20.919], [2.352, 1.394, 23.116], [9.004, 6.478, 20.431], [1.776, 8.349, 17.045], [7.602, 8.393, 23.113], [4.019, 10.036, 20.563], [2.48, 5.026, 20.989], [8.364, 2.59, 18.55], [3.768, 10.144, 22.632], [5.016, 6.642, 24.216], [6.489, 6.642, 22.825], [3.769, 6.646, 22.632], [7.927, 8.189, 20.976], [5.21, 8.182, 20.563], [0.911, 8.393, 24.64], [5.758, 10.408, 19.705], [2.44, 3.427, 18.961], [8.952, 3.071, 20.531], [7.993, 6.916, 18.755], [0.166, 9.736, 18.815], [0.911, 1.392, 24.64], [4.115, 4.149, 16.519], [6.161, 4.892, 24.638], [0.31, 7.028, 19.566], [1.341, 5.376, 17.086], [6.467, 0.24, 14.773], [2.705, 5.165, 15.6], [6.527, 2.731, 12.783], [1.798, 9.114, 14.511], [0.605, 3.8, 14.754], [10.073, 1.658, 15.083], [4.941, 2.316, 10.955], [6.118, 1.443, 16.918], [6.209, 4.943, 18.026], [9.628, 6.504, 14.445], [3.114, 1.339, 20.899], [8.339, 7.407, 12.158], [5.118, 2.598, 19.173], [9.48, 8.028, 16.911], [0.381, 1.83, 16.971], [7.884, 8.472, 14.703], [10.119, 4.665, 19.793], [3.414, 1.673, 17.17]]}, "structure_after_r2SCAN": {"cell_angstrom": [10.5, 10.5, 30.0], "elements": "O Si O Si O O O O O O Si O Si O O O O Si O Si O O O Si O O Si O O O O Si Si Si O O Si O Si O O O O O O O Si Si Si O Si O Si Si O Si O O O O Si O Si Si O O O O O O Si O O Hf O O Hf Hf Hf Hf O Hf O O Hf O Hf Hf Hf Hf O Hf O O O Hf O O Hf Hf O O O O O O O O O O O Hf Hf O O O O O Hf O Hf Hf O Hf Hf O O O Hf O O O O O O O Hf O O O O O O O Ba Po O Ba O Po Ba O Ba O O O O Ba O O O Ba", "tags": "011100111010010010100100011001100000111000110001110100000111101111111011211212222112122221111221122112222122121211212221211211122221121111121211111111111111111111", "positions_angstrom": [[3.092, 1.121, 7.726], [9.644, 8.309, 11.568], [5.702, 7.796, 11.711], [5.95, 9.184, 11.001], [2.183, 6.984, 5.935], [3.866, 6.94, 7.976], [1.846, 2.378, 9.542], [10.429, 7.352, 10.525], [1.154, 3.049, 11.952], [9.058, 6.115, 8.644], [2.235, 2.011, 12.749], [5.565, 9.463, 7.568], [1.804, 0.98, 8.692], [0.463, 4.764, 9.913], [3.583, 2.873, 5.912], [0.832, 9.074, 6.574], [7.692, 1.245, 10.252], [8.568, 6.41, 7.134], [2.048, 10.152, 9.591], [7.041, 9.083, 8.129], [3.903, 4.361, 8.209], [6.529, 5.333, 12.359], [1.005, 6.893, 8.247], [4.42, 4.039, 6.695], [9.868, 6.897, 6.244], [1.604, 1.46, 14.127], [0.735, 3.23, 10.396], [9.535, 0.22, 5.565], [8.294, 2.97, 8.195], [9.163, 9.672, 10.858], [4.509, 9.913, 10.645], [8.001, 0.454, 6.098], [0.483, 0.132, 6.3], [3.167, 1.306, 6.121], [6.786, 10.088, 5.36], [8.024, 4.979, 6.511], [2.64, 6.654, 11.637], [5.262, 5.735, 10.046], [7.438, 3.965, 12.258], [7.524, 7.674, 7.376], [7.779, 2.079, 5.92], [0.487, 0.898, 7.747], [6.839, 8.887, 9.686], [8.913, 4.252, 12.811], [7.997, 10.326, 7.627], [5.934, 3.531, 6.902], [3.774, 6.914, 6.331], [8.355, 2.645, 9.776], [2.887, 9.813, 10.945], [2.494, 0.513, 11.956], [7.532, 3.424, 6.843], [3.992, 6.115, 12.353], [3.947, 5.738, 9.082], [5.308, 9.598, 5.971], [4.627, 8.132, 5.62], [0.841, 7.464, 6.723], [4.285, 0.281, 5.553], [1.431, 6.119, 12.496], [3.613, 2.741, 12.797], [6.757, 10.194, 11.957], [8.261, 0.369, 11.584], [4.343, 5.45, 5.867], [0.012, 6.241, 9.363], [5.444, 6.215, 11.635], [7.592, 3.815, 10.578], [2.613, 8.318, 11.523], [9.89, 2.426, 10.142], [2.731, 6.017, 10.122], [8.926, 1.016, 12.826], [1.712, 0.873, 5.489], [9.058, 7.856, 13.838], [10.37, 8.634, 13.008], [4.18, 3.545, 22.674], [4.244, 8.71, 17.104], [6.053, 8.319, 17.835], [9.381, 8.791, 24.628], [10.534, 5.083, 13.502], [10.678, 3.54, 24.257], [2.766, 8.793, 23.156], [5.43, 3.541, 24.258], [6.901, 10.541, 22.866], [7.09, 1.802, 18.837], [10.337, 10.374, 15.521], [9.43, 7.04, 22.671], [10.191, 1.307, 18.605], [9.381, 1.793, 24.628], [10.678, 7.04, 24.256], [10.679, 10.54, 24.257], [8.015, 1.791, 23.153], [1.987, 8.87, 19.13], [2.978, 8.863, 20.991], [4.156, 3.672, 20.471], [5.392, 5.402, 20.255], [9.43, 10.54, 22.671], [4.132, 8.794, 24.632], [7.224, 9.043, 19.393], [3.936, 7.282, 15.624], [4.131, 5.297, 24.632], [2.765, 5.294, 23.157], [4.384, 7.004, 20.64], [4.364, 10.108, 15.759], [1.322, 5.291, 24.679], [4.131, 1.794, 24.631], [9.381, 5.292, 24.629], [1.653, 7.043, 22.868], [3.358, 7.128, 18.883], [9.432, 3.541, 22.67], [6.574, 8.79, 24.676], [3.696, 10.062, 18.71], [6.903, 3.54, 22.868], [10.821, 2.198, 20.16], [5.429, 10.54, 24.258], [1.818, 5.52, 19.142], [8.421, 10.596, 18.491], [6.574, 1.79, 24.679], [8.261, 5.275, 21.002], [1.652, 3.541, 22.869], [1.652, 10.543, 22.868], [8.016, 5.291, 23.153], [7.958, 2.074, 20.925], [2.765, 1.792, 23.157], [9.4, 6.871, 20.498], [2.103, 8.699, 17.097], [8.015, 8.791, 23.153], [4.408, 10.42, 20.612], [2.876, 5.426, 21.008], [8.753, 2.976, 18.578], [4.18, 10.542, 22.673], [5.429, 7.04, 24.257], [6.902, 7.04, 22.866], [4.181, 7.044, 22.672], [8.336, 8.592, 20.998], [5.606, 8.558, 20.604], [1.323, 8.791, 24.68], [6.136, 10.795, 19.753], [2.856, 3.827, 18.98], [9.348, 3.477, 20.584], [8.363, 7.284, 18.817], [0.527, 10.087, 18.88], [1.323, 1.79, 24.681], [4.484, 4.53, 16.535], [6.574, 5.29, 24.679], [0.697, 7.4, 19.585], [1.676, 5.711, 17.101], [6.759, 0.379, 14.933], [3.041, 5.48, 15.646], [6.62, 2.728, 12.779], [2.1, 9.328, 14.601], [0.767, 3.934, 14.763], [10.339, 1.818, 15.184], [5.069, 2.26, 10.952], [6.482, 1.743, 16.961], [6.622, 5.324, 18.072], [9.808, 6.594, 14.566], [3.536, 1.732, 20.9], [8.458, 7.447, 12.314], [5.525, 3.01, 19.193], [9.876, 8.294, 17.025], [0.712, 2.033, 16.971], [8.135, 8.623, 14.824], [10.524, 5.05, 19.836], [3.829, 2.012, 17.273]]}, "run_times": ["melt and quench of 2 cells with the learned potential PET-MAD, 64 runs (162 atoms): 1,970 to 12,846 s each on 4 vCPUs (AMD EPYC, Intel Xeon).", "r²SCAN relaxation, 128 runs (162 atoms): 371 to 2,532 s each on 16 vCPUs (AMD EPYC, Intel Xeon).", "HSE06 single point, 4 runs (162 atoms): 584 to 1,464 s each on 16 vCPUs (AMD EPYC, Intel Xeon)."]}